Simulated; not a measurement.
{"formula": "Ba4ZnIn3", "space_group": "P4/mmm", "property": "orbital make-up of the electronic states", "method": {"name": "r²SCAN, with Löwdin's projections of the states", "program": "our DFT code", "known_error": "In our tests on 61 crystals, our DFT code and VASP agreed within 0.05 eV on a centre and 1 point on a share nine times in ten, but another choice of orbitals often changes a share by 10 to 60% of itself, and typically moves a centre by 0.1 eV, or by 0.3 for an early metal's d and 0.7 for a metal's p."}, "notes": ["Our DFT code projects the states on free atoms' orbitals, made orthogonal by Löwdin's method, and our own script averages over energy, so counts and shares are approximate.", "A shell's centre is the mean energy of the middle 80% of its filled states, over all its element's atoms, and its marks are the means around their 10% and 90% points. Its count includes its share of the bonds, so a formally empty shell has one too.", "In our tests against measurement (in arXiv:1505.05245 and arXiv:2007.11150), r²SCAN put the d states of Zn and Cd 1.6 to 3.2 eV too high.", "Energies are from the Fermi level, and states are counted down to −17 eV. A shell may have gaps between its marks, so its centre is a mean and needn't be a level. Weight in a distant band can pull a mark far out, and the centre too.", "Densities of states are of both spins, and are converged to about 5%, except beside narrow peaks and in dips. Those at the Fermi level are averaged over about 0.1 eV, so beside a steep edge they take in its tail.", "The rest of the states lies in shells that aren't named, such as most elements' outer s, or in no orbital, as between the atoms. Most metals' empty p shells aren't projected on, so their neighbours' counts and shares take in part of that weight.", "The empty d shell of Ba is projected on for the shares, and not for the counts.", "The d shell of Ba is wide enough to take in part of the neighbours' states, so its weight at the Fermi level can be too high.", "These states are calculated without spin–orbit coupling, which would split Ba 5p and In 5p."], "values": {"filled_shells": {"Ba 5p": {"electrons_per_atom": 6.0, "centre_eV": -14.07, "lower_mark_eV": -14.4, "upper_mark_eV": -13.8}, "Zn 3d": {"electrons_per_atom": 10.0, "centre_eV": -7.24, "lower_mark_eV": -7.3, "upper_mark_eV": -7.2}, "In 5s": {"electrons_per_atom": 1.7, "centre_eV": -4.99, "lower_mark_eV": -5.7, "upper_mark_eV": -3.6}, "In 5p": {"electrons_per_atom": 2.6, "centre_eV": -0.98, "lower_mark_eV": -4.7, "upper_mark_eV": -0.2}}, "states_at_the_fermi_level_per_eV_per_atom": 0.76, "mean_states_per_eV_per_atom_in_ranges_from_the_fermi_level": {"−1.5 to 0 eV": 0.83, "−0.3 to 0 eV": 0.76, "0 to 0.3 eV": 0.75, "0 to 1.5 eV": 0.67}, "shares_at_the_fermi_level_percent": {"In 5p": 46, "Ba 5d": 39, "In 5s": 2, "the rest": 13}, "states_at_the_fermi_level_per_eV_per_atom_of_its_element": {"Ba 5d": 0.59, "Zn 3d": 0.003, "In 5s": 0.047, "In 5p": 0.93}}, "structure": {"cell": {"a": 4.211, "c": 16.981}, "sites": [["Ba", "2g", 0, 0, 0.1189], ["Ba", "2g", 0, 0, 0.3729], ["Zn", "1c", 0.5, 0.5, 0], ["In", "1d", 0.5, 0.5, 0.5], ["In", "2h", 0.5, 0.5, 0.2465]], "relaxed_in": "r²SCAN", "starting_structure": "a calculated one from the Alexandria database"}, "ground_state": {"method": "r²SCAN", "program": "our DFT code", "energy_above_hull_meV_per_atom": 63, "magnetic_order": "none"}, "notes_on_the_results": {"notes": ["Within 1.5 eV of the Fermi level the density of states, per eV and atom and averaged over about 0.1 eV, is highest (1.15) at the upper end of that range. Within 1.5 eV of the Fermi level it is lowest (0.47) at the lower end of that range."]}, "run_times": {"this_property": ["Our DFT code, r²SCAN single point with density of states, 2 runs (8 atoms, 243 k-points, 1,024-point k-mesh for the density of states): 24 s each on 16 vCPUs (AMD EPYC).", "Of these, the runs added for the analysis of the shells (methods run: r²SCAN) used 6.4 vCPU-minutes.", "Of these, the runs added for the analysis of the Fermi level (methods run: r²SCAN) used 6.4 vCPU-minutes.", "A calculation may also rest on runs that weren't added for it."]}}